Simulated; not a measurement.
{"formula": "Sr3CaO4", "space_group": "Cmmm", "property": "point defect", "of": {"defect": "O vacancy", "site": ["O", "4i", 0, 0.2551, 0]}, "method": {"name": "r²SCAN supercell at one k-point, searched from several starting structures in PBEsol, corrected for its size, and set against HSE06's band edges", "program": "VASP 6.6.1, with our DFT code for the band edges and the permittivity, and pydefect 0.10.1 for the correction", "known_error": "Seven anion vacancies' levels were 0.6 eV from measured ones on average; formation energies were 0.5 eV off for Schottky and Frenkel pairs, nearly all in halides, and a like calculation of neutral oxygen vacancies was 0.8 eV off."}, "notes": ["The remaining notes are on the crystal's structure and ground state.", "The gap in r²SCAN is typically 20 to 30% too narrow, by our tests."], "caution": "Some of these results are doubtful; see the notes after them.", "structure": {"cell": {"a": 7.181, "b": 10.146, "c": 3.587}, "sites": [["Sr", "2a", 0, 0, 0], ["Sr", "4f", 0.25, 0.25, 0.5], ["Ca", "2b", 0.5, 0, 0], ["O", "4h", 0.2589, 0, 0.5], ["O", "4i", 0, 0.2551, 0]], "relaxed_in": "r²SCAN", "starting_structure": "a calculated one from the Alexandria database"}, "values": {"host_band_gap_eV": 4.81, "stable_charges": [2, 1, 0], "further_charges_may_be_stable": true, "transition_levels": [{"charges": "+2/+1", "above_valence_band_eV": 2.33, "below_conduction_band_eV": 2.49}, {"charges": "+1/0", "above_valence_band_eV": 4.03, "below_conduction_band_eV": 0.79}], "formation_energy_with_fermi_level_at_valence_band_top_eV": {"+2": -5.23, "+1": -2.9, "0": 1.13}, "formation_energy_with_fermi_level_in_mid_gap_eV": -0.49, "growth_for_these_energies": {"favours_the_defect": "most", "chemical_potentials_from_elements_at_0_K_eV": {"O": -5.95}, "in_equilibrium_with": ["the phases into which the crystal would decompose, in its place", "elemental Sr", "solid SrO from the Materials Project"]}, "opposite_growth": {"chemical_potentials_from_elements_at_0_K_eV": {"O": -1.1}, "in_equilibrium_with": ["the phases into which the crystal would decompose, in its place", "O₂ gas at 1000 K and 1 bar"], "adds_to_formation_energy_eV": 4.85}, "unpaired_electrons": {"+2": 0, "+1": 1, "0": 0}, "capture_of_a_carrier": {"charge_before": 2, "captures": "electron", "zero_phonon_line_eV": 2.49, "relaxation_energy_eV": 0.81, "mean_phonon_energy_meV": 44, "huang_rhys_factor": 18.4, "classical_barrier_to_nonradiative_capture_eV": 0.88, "emission_peak_if_radiative_eV": 1.68, "emission_width_at_300_K_eV": 0.53}}, "ground_state": {"method": "r²SCAN", "program": "our DFT code", "energy_above_hull_meV_per_atom": 27, "magnetic_order": "none"}, "notes_on_the_results": {"notes": ["Charges from +2 to 0 were calculated, in a supercell of 48 atoms whose images lie 9.5 Å apart. There, at one mean-value k-point, away from Γ, VASP relaxed six defect structures with PBEsol, and then, with r²SCAN, the best at each charge that the defect held. A relaxation stops, often at its first step in the second functional, once it is predicted to gain under 4 meV more in the first or 8 meV in the second, and that gain is counted. One that runs out of steps may have up to 50 meV left. The size correction (after Kumagai and Oba) uses a static permittivity of 17.9 to 18.6 by axis. Of two sites it is on the one that is lowest at a charge of +2, by 0.02 eV in PBEsol. Its other charges were started only there, and on another site its levels may differ.", "Aligned by the mean electrostatic potential, HSE06's valence-band top lies 0.75 eV below r²SCAN's, and its conduction-band bottom 0.32 eV above r²SCAN's, whose gap is 3.74 eV with the supercell's settings. Unless it is said below, a deep level stays put while those edges move, so its depth changes by that edge's shift.", "At a charge of +2, its nearest Ca (at first 2.48 Å away) moves about 0.25 Å outwards, and its 5 nearest Sr (at first 2.54 to 2.59 Å away) move about 0.15 Å outwards. At a charge of +1, with one unpaired electron and 77% of the atoms' spin on five Sr, one Ca and two O, its nearest Ca (at first 2.48 Å away) moves about 0.15 Å outwards, and its 5 nearest Sr (at first 2.54 to 2.59 Å away) move about 0.1 Å outwards. At a charge of 0, its nearest Ca (at first 2.48 Å away) moves about 0.1 Å outwards, and its 5 nearest Sr (at first 2.54 to 2.59 Å away) move about 0.05 Å outwards.", "These energies put the crystal 27 meV per atom above its competing phases of other formulas, which is within the functional's error, so it is taken as level with them, which narrows the chemical potentials' range or fixes them.", "At a charge of +2 the defect can capture an electron from the conduction-band bottom, which frees 2.49 eV. The atoms then move, by 1.8 amu^½ Å in mass-weighted distance, and give 0.81 eV to phonons, so the emission peaks at 1.68 eV. Of that relaxation, 0.49 eV is the correction for the cell's size, mostly for the ions' polarisation beyond it. The motion and its forces are only those within the cell. By the forces that set off that motion, the phonons' mean energy is 44 meV, and so the Huang–Rhys factor is 18. That makes the band 0.44 eV wide at half its height in the cold, and 0.53 eV at 300 K. The two states' parabolas cross 0.88 eV up, which is the classical barrier to capture without light. Any error in HSE06's gap passes into these energies. Stiff modes rule the phonons' mean energy, so the Huang–Rhys factor is a lower bound. In our tests in GaN, this method's emission peaks were 0.15 to 0.9 eV too low.", "No run was made at a negative charge, since the search stops where PBEsol shows no level of the defect's own for more electrons, so such a state isn't ruled out.", "O₂ is taken as no richer than at 1000 K and 1 bar, and all else is at 0 K. With the Fermi level less than 2.90 eV above the valence-band top its energy is below zero, so it would form until it had pushed the Fermi level back.", "HSE06 often makes so wide a gap too narrow, by a few tenths of an eV or, in the widest, by over 2 eV, so levels may lie further from one edge or both than is given, and one just inside the true gap may be missed. The edges' error also passes into the formation energies of charged states, and of those with a shallow or localised carrier."]}, "run_times": {"this_property": ["Our DFT code, r²SCAN single point (8 atoms, 80 k-points): 5 s on 4 vCPUs (AMD EPYC).", "Our DFT code, HSE06 single point with band energies, 2 runs (8 atoms, 54 k-points, bands at 1 k-point): 17 to 18 s each on 16 vCPUs (AMD EPYC).", "Our DFT code, r²SCAN single point with band energies (8 atoms, 128 k-points, bands at 4 k-points): 6 s on 4 vCPUs (AMD EPYC).", "Our DFT code, r²SCAN DFPT Γ-point phonons, permittivity and Born charges with their ground state (8 atoms, 80 k-points, further k-points of its own for the field's response): 9 s on 16 vCPUs (AMD EPYC).", "pydefect, finite-size charge corrections, 8 runs: 2 to 4 s each on 4 vCPUs (AMD EPYC), summing to 21 s.", "Its runs, timed or not, include those on the perfect crystal, and any on an element, but not those behind its hull of competing phases."]}}